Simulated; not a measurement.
{"formula": "Fr4O5At", "space_group": "I4", "property": "refractive index and optical absorption", "method": {"name": "r²SCAN+rVV10 by independent particles, moved to HSE06's gap, without excitons, local fields, phonons or spin–orbit coupling", "program": "dft", "known_error": "We have no test on magnets, and in our tests on 54 other crystals with direct gaps over 1.2 eV, it missed the refractive index measured below the gap by 3% on average."}, "notes": ["In a magnet one shift for all transitions is crude, and those within an ion's own shell, which colour many such crystals, are missing. If p, d or f levels of At form a band edge, spin–orbit coupling mixes them, which can brighten a weak or forbidden transition, though not one that parity forbids.", "The onsets share the error of HSE06's gap. We have no test on such magnets, and in our tests on 44 magnetic insulators of 3d metals HSE06 missed the measured gap by 0.7 eV on average.", "The remaining notes are on the crystal's structure and ground state.", "Nearly all the compounds of At and Fr from which the hull is built are copies of like elements' compounds, so a missing competing phase is likelier than usual.", "Spin–orbit coupling, left out unless a result names it, is strong in At. In our r²SCAN tests it raised four astatides' formation energies by 0.2 eV per At atom, lowered KAtF₄'s by as much, and narrowed the astatides' gaps by up to 0.9 eV.", "r²SCAN+rVV10 can choose the wrong magnetic order, or give one to a crystal that really has none."], "caution": "Some of these results are doubtful; see the notes after them.", "values": {"refractive_index_at_long_wavelengths": 1.97, "electronic_permittivity": 3.89, "refractive_index_at_589_nm": 2.09, "refractive_index_at_589_nm_by_polarisation": {"across c": 2.22, "along c": 1.81}, "birefringence_at_long_wavelengths": 0.127, "birefringence_at_589_nm": 0.424, "abbe_number": null, "onset_of_direct_absorption_at_1_per_μm_eV": 1.68, "onset_above_band_gap_eV": 0.07, "onset_of_direct_absorption_at_10_per_μm_eV": 1.75, "direct_absorption_at_589_nm_per_μm": 0.78, "efficiency_of_an_ideal_solar_cell_0.5_μm_thick_by_direct_absorption_percent": 19.9}, "structure": {"cell": {"a": 9.146, "c": 6.085}, "sites": [["Fr", "8c", 0.0948, 0.3023, 0], ["O", "2a", 0, 0, 0.1563], ["O", "8c", 0.0773, 0.2119, 0.5081], ["At", "2a", 0, 0, 0.4763]], "relaxed_in": "r²SCAN+rVV10", "starting_structure": "a guess, made by putting other elements into another crystal's structure, with its cell estimated from like compounds, by learned potentials and a fit to DFT's volumes"}, "ground_state": {"method": "r²SCAN+rVV10", "program": "dft", "energy_above_hull_meV_per_atom": 6, "magnetic_order": "antiferromagnetic"}, "notes_on_the_results": {"notes": ["Every transition is moved up by 0.80 eV, which makes the least direct gap 1.62 eV, as in HSE06. That is also its band gap, to within 0.02 eV.", "The transition across r²SCAN+rVV10's least direct gap is forbidden or nearly so: its Kane energy 2|p|²/m is under 0.01 eV. No transition at that point up to 3.0 eV higher has a mean Kane energy of 1 eV.", "The polarisations' onsets lie close together: their spread, from where one reaches 1 per μm to where all do, is 0.05 eV.", "Up to 9 eV, the mean ε₂, smoothed by 0.1 eV, has 6 peaks, of which the lowest in energy and the most prominent are 0.88 at 1.8 eV, 1.8 at 2.6 eV, 0.99 at 3.8 eV and 6.0 at 6.4 eV.", "Light of 589 nm lies above the direct gap, so the index there is the real part of a complex one, which we haven't tested and which can change fast with the wavelength. The mean index rises by 0.2116 from 656 to 486 nm, for an Abbe number of 5.2, which doesn't count, since the crystal absorbs at or near those wavelengths.", "Sunlight (AM1.5G) offers 25.1 mA/cm² above the band gap of 1.61 eV, of which a film 500 nm thick on a mirror, with no reflection at its front, absorbs 16.6. With only the radiative loss of a perfect absorber with that gap, a film's efficiency would be 19.9%.", "The order of its spins splits polarisations that the given structure makes alike, so the spread of the onsets is unsure, and the birefringence may owe something to that order.", "The remaining notes are on the crystal's structure and ground state.", "The ground state's band edges weren't searched for again with spin–orbit coupling, so its gap with that may be too wide.", "Where a spin is spread over several atoms, as here, the gap in r²SCAN+rVV10 was typically about half of HSE06's in our tests."]}, "run_times": {"this_property": ["HSE06 single point with band energies (40 atoms, 4 k-points, bands at 2 k-points, spin-polarised): 2.3 min on 32 vCPUs (Intel Xeon).", "r²SCAN+rVV10 single point with independent-particle optics (40 atoms, 48 k-points, 184 empty bands, k·p interpolation between the k-points, spin-polarised): 3.8 h on 32 vCPUs (Intel Xeon).", "r²SCAN+rVV10 single point with independent-particle optics (40 atoms, 48 k-points, 1 k-point for the optics, 59 empty bands, spin-polarised): 11 min on 16 vCPUs (Intel Xeon).", "Together these used 126 vCPU-hours."]}}